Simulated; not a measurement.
{"material": "Hf₂Si on AlN(000-1)", "family": "contacts to nitride semiconductors", "design": {"semiconductor": "AlN", "face": "(000-1)", "contact": "Hf2Si"}, "name": "Hf₂Si on AlN(000-1)", "semiconductor": "AlN", "semiconductor_face": "(000-1)", "contact": "Hf2Si", "contact_structure": "CuAl₂ type", "contact_space_group": "I4/mcm", "spin": "none, so any magnetic order is left out", "terminating_element": null, "segregated_element": null, "method": "Periodic cells of alternating semiconductor and contact, each with two interfaces and its own orientation of the contact, which takes the strain. The learned potential PET-MAD chose each cell's endings and arrangement. Our DFT code then relaxed all but the semiconductor's middle in r²SCAN (PAW, 480 eV). A barrier joins r²SCAN's Fermi level to the bulk's HSE06 band edges through the electrostatic potential in that middle, with spin–orbit coupling in the valence edge. It is the named face's, and the interface energy is the mean of that face's and the opposite one's. The interface energy is against the bulk semiconductor and the strained contact, whose strain energy is the learned potential's, at the chemical potentials given, which are in the middle of any range that is left free, and against the pure element for any added atoms. That with no reservoir has each cell at the potentials that favour it least, of those that the two crystals allow. A relaxation has settled once its forces are under 0.12 eV/Å and the next step promises under 0.03 eV, or once they are under 0.35 eV/Å and two steps have gained under 0.03 eV.", "check_against_measurements": {"summary": "This method failed its comparison with measurements on such contacts. Against published electron barriers of 13 contacts on GaN and AlN, it was 1.16 eV off (root mean square), though studies of n-type and p-type layers differ by more than that among themselves. Within one study, the difference between two contacts was 1.00 eV off, which is worse than the 0.42 eV of predicting none. AlGaN₂, BN, most compounds and interface energies are unchecked. That comparison came before the search was made to favour stoichiometric faces, and a rerun of most of its cases was still worse than predicting none. The calculated gaps of GaN and AlN are 3.15 and 5.61 eV, against a measured 3.43 (Liu et al., MRS Proceedings) and 6.02 (Physical Review B 82, 075208, 2010). So these values are this method's, and aren't known to be a real contact's.", "properties": {}}, "notes": ["with one cell, the barrier is that of the arrangement found, and another search could give a different one", "on this polar face the barrier is rough, as the potential's slope in the semiconductor's middle is followed in a straight line to the face", "every interface is clean and at 0 K; the search lets the outer 3 to 4 Å of each crystal mix, which for a reactive metal can take up most or all of the contact, as that may be only 11 Å thick", "the search is short and can miss the lowest arrangement, and the barriers have no image lowering or band bending", "the k-mesh is shifted to leave out the zone's centre, so states at a band's very edge aren't sampled; a negative barrier means that the Fermi level lies in the band, and its size is rough", "VASP supplied the band edges' small steps from the k-mesh to the true extrema, and the spin–orbit shift", "in choosing the cells, any more or less N than a stoichiometric face has was priced at whichever end of the semiconductor's range of chemical potentials favours it least", "the search could add or remove outer atoms, so the element that meets the contact needn't be the one that usually ends this face"], "electron_barrier_eV": 1.88, "hole_barrier_eV": 3.73, "hse06_band_gap_eV": 5.61, "interface_energy_J_per_m2": 2.06, "interface_energy_with_no_reservoir_J_per_m2": 2.44, "values_are": "means over the cells", "cells_without_a_result": 0, "barrier_standard_error_eV": 0.27, "barrier_standard_error_is": "from the 0.27 eV by which such a contact's cells usually scatter", "chemical_potentials_against_the_elements_eV": {"Al": -1.63, "N": -1.63, "Hf": -0.59, "Si": -1.18}, "cells": [{"contact_face": "(110)", "contact_strains_percent": [4.0, 0.5], "area_angstrom2": 25.1, "formula": "Al27Hf14N27Si6", "electron_barrier_eV": 1.88, "hole_barrier_eV": 3.73, "interface_energy_J_per_m2": 2.06, "rough_electron_barrier_at_the_opposite_face_eV": 2.59, "k_mesh": [6, 6, 1], "largest_force_eV_per_angstrom": 0.118, "relaxation_settled": true, "thickest_mixed_layer_angstrom": 0.0, "contact_atoms": 20, "contact_atoms_over_3.6_angstrom_from_the_semiconductors": 14, "structure_from_the_learned_potential": {"lattice_angstrom": [[4.659, 2.69, 0.0], [-4.659, 2.69, 0.0], [-2.3, -0.474, 37.934]], "species": ["Hf", "Si", "Si", "Hf", "Hf", "Hf", "Al", "Al", "Al", "N", "N", "N", "Al", "Al", "Al", "N", "N", "N", "Al", "Al", "Al", "N", "N", "N", "Al", "Al", "Al", "N", "N", "N", "Al", "Al", "Al", "N", "N", "N", "Al", "Al", "Al", "N", "N", "N", "Al", "Al", "Al", "N", "N", "N", "Al", "Al", "Al", "N", "N", "N", "Al", "Al", "Al", "N", "N", "N", "Hf", "Hf", "Hf", "Si", "Si", "Hf", "Hf", "Hf", "Hf", "Si", "Si", "Hf", "Hf", "Hf"], "cartesian_positions_angstrom": [[-0.79, 2.256, -15.352], [3.862, 2.255, -14.591], [1.535, 3.61, -14.592], [1.536, 0.916, -13.372], [-0.048, 3.548, -12.388], [-1.536, 0.964, -12.389], [1.557, 2.6, -10.246], [-4.58, 2.732, -10.244], [-1.624, 2.733, -10.205], [3.106, 3.582, -9.736], [0.007, 3.589, -9.735], [1.549, 0.9, -9.53], [3.106, 3.584, -7.764], [0.004, 3.588, -7.764], [1.55, 0.898, -7.665], [-1.535, 2.68, -7.185], [4.641, 2.679, -7.178], [1.554, 2.71, -7.177], [-1.543, 2.684, -5.26], [-0.008, -0.005, -5.258], [1.554, 2.7, -5.257], [1.554, 0.896, -4.707], [-1.553, 0.896, -4.686], [-0.001, 3.586, -4.686], [1.553, 0.897, -2.781], [-1.553, 0.897, -2.781], [0.0, 3.586, -2.781], [-1.553, 2.69, -2.193], [0.0, 0.0, -2.193], [1.553, 2.69, -2.193], [-1.553, 2.69, -0.294], [0.0, 0.0, -0.294], [1.553, 2.69, -0.294], [1.553, 0.897, 0.294], [-1.553, 0.897, 0.294], [0.0, 3.586, 0.294], [1.553, 0.897, 2.193], [-1.553, 0.897, 2.193], [0.0, 3.586, 2.193], [-1.553, 2.69, 2.781], [0.0, 0.0, 2.781], [1.553, 2.69, 2.781], [-1.553, 2.689, 4.664], [0.002, -0.0, 4.665], [1.554, 2.691, 4.664], [1.553, 0.899, 5.288], [-1.551, 0.895, 5.289], [-0.002, 3.584, 5.288], [-0.006, 3.583, 7.159], [1.554, 0.904, 7.159], [3.11, 3.584, 7.162], [-4.645, 2.682, 7.792], [-1.566, 2.683, 7.797], [1.551, 2.704, 7.798], [-4.605, 2.66, 9.649], [-1.604, 2.664, 9.66], [1.55, 2.749, 9.661], [-1.488, 0.86, 10.333], [-0.065, 3.549, 10.35], [1.553, 0.972, 10.35], [3.135, 1.814, 12.019], [-0.011, 1.75, 12.022], [1.576, 4.468, 13.343], [1.571, 1.778, 14.215], [-0.758, 3.129, 14.215], [3.901, 3.127, 14.99], [0.837, 3.207, 16.492], [-2.362, 3.044, 16.492], [3.896, 3.128, 17.956], [-0.762, 3.129, 18.783], [1.566, 1.784, 18.783], [1.567, 4.473, 19.639], [3.161, 1.857, 21.073], [-0.029, 1.708, 21.074]]}, "structure_relaxed_in_r2scan": {"lattice_angstrom": [[4.659, 2.69, 0.0], [-4.659, 2.69, 0.0], [-2.281, -0.485, 37.909]], "species": ["Hf", "Si", "Si", "Hf", "Hf", "Hf", "Al", "Al", "Al", "N", "N", "N", "Al", "Al", "Al", "N", "N", "N", "Al", "Al", "Al", "N", "N", "N", "Al", "Al", "Al", "N", "N", "N", "Al", "Al", "Al", "N", "N", "N", "Al", "Al", "Al", "N", "N", "N", "Al", "Al", "Al", "N", "N", "N", "Al", "Al", "Al", "N", "N", "N", "Al", "Al", "Al", "N", "N", "N", "Hf", "Hf", "Hf", "Si", "Si", "Hf", "Hf", "Hf", "Hf", "Si", "Si", "Hf", "Hf", "Hf"], "cartesian_positions_angstrom": [[-0.799, 2.26, -15.358], [3.862, 2.258, -14.591], [1.532, 3.607, -14.59], [1.527, 0.921, -13.337], [-0.061, 3.535, -12.403], [-1.522, 0.972, -12.403], [1.555, 2.594, -10.303], [-4.573, 2.736, -10.295], [-1.631, 2.735, -10.24], [3.105, 3.581, -9.729], [0.005, 3.59, -9.73], [1.549, 0.901, -9.536], [3.106, 3.582, -7.8], [0.005, 3.588, -7.8], [1.551, 0.899, -7.694], [-1.535, 2.68, -7.175], [4.642, 2.68, -7.168], [1.554, 2.71, -7.167], [-1.543, 2.684, -5.274], [-0.009, -0.006, -5.271], [1.554, 2.701, -5.271], [1.554, 0.896, -4.692], [-1.552, 0.897, -4.672], [-0.0, 3.586, -4.672], [1.553, 0.897, -2.781], [-1.553, 0.897, -2.781], [0.0, 3.586, -2.781], [-1.553, 2.69, -2.193], [0.0, 0.0, -2.193], [1.553, 2.69, -2.193], [-1.553, 2.69, -0.294], [0.0, 0.0, -0.294], [1.553, 2.69, -0.294], [1.553, 0.897, 0.294], [-1.553, 0.897, 0.294], [0.0, 3.586, 0.294], [1.553, 0.897, 2.193], [-1.553, 0.897, 2.193], [0.0, 3.586, 2.193], [-1.553, 2.69, 2.781], [0.0, 0.0, 2.781], [1.553, 2.69, 2.781], [-1.556, 2.691, 4.68], [-0.0, 0.0, 4.681], [1.551, 2.692, 4.68], [1.551, 0.901, 5.276], [-1.553, 0.897, 5.274], [-0.004, 3.586, 5.276], [-0.008, 3.584, 7.176], [1.551, 0.906, 7.177], [3.106, 3.586, 7.173], [-4.653, 2.686, 7.761], [-1.568, 2.684, 7.767], [1.55, 2.706, 7.767], [-4.604, 2.658, 9.654], [-1.611, 2.662, 9.667], [1.548, 2.752, 9.668], [-1.49, 0.859, 10.296], [-0.071, 3.55, 10.279], [1.548, 0.975, 10.276], [3.162, 1.808, 12.017], [-0.001, 1.739, 12.019], [1.586, 4.46, 13.356], [1.582, 1.775, 14.202], [-0.752, 3.118, 14.204], [3.904, 3.123, 14.975], [0.863, 3.204, 16.476], [-2.347, 3.028, 16.477], [3.909, 3.121, 17.935], [-0.746, 3.121, 18.762], [1.581, 1.775, 18.762], [1.581, 4.465, 19.63], [3.174, 1.85, 21.042], [-0.012, 1.698, 21.043]]}}], "notes_on_the_results": {"notes": ["the search could add or remove atoms at the chemical potentials given, as if from a reservoir, and the interface energy includes what that gained; had the two crystals been their only source, with pure elements left over, the same cells would give 2.44 J/m², or less if those elements reacted in turn"]}, "run_times": ["structure search with the learned potential PET-MAD, 4 runs (74 to 170 atoms): 358 to 919 s each on 16 vCPUs (AMD EPYC).", "r²SCAN relaxation in our DFT code (74 atoms): 147 s on 16 vCPUs (Intel Xeon).", "r²SCAN single point in our DFT code (74 atoms): 360 s on 16 vCPUs (Intel Xeon)."]}